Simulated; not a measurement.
{"formula": "Gd2MoO6", "space_group": "C2/c", "property": "core-level shift in X-ray photoemission", "of": {"line": "O 1s", "reference": "IrO₂, in space group 136"}, "method": {"name": "r²SCAN without spin–orbit coupling, with a core electron taken out of one atom in a supercell of 72 atoms, and the valence electrons relaxed (ΔSCF). Our own script subtracts the reference crystal's result", "program": "VASP 6.6.1, with our DFT code and pydefect 0.10.1 for a charged supercell's images", "known_error": "Our only tests on magnets were ten lines of Fe, Co, Ni, NiO, Co₃Sn₂S₂, CuBi₂O₄ and VN (to which r²SCAN gives moments), of which divalent Cu's lay 1.5 eV below the measured one, and the others from 0.7 below to 0.4 above, while in ionic oxides without moments most lines were about 1 eV too high."}, "notes": ["The spins were started in the crystal's antiferromagnetic order. The reference, IrO₂, is calculated with no moments allowed, so any shift includes what the moments themselves do.", "The hole leaves the supercell charged. The screening part includes a correction of +0.42 eV for its periodic images, with the electrons' permittivity of 4.8 to 5.2 that our DFT code gives in PBEsol+U.", "Counted from the valence band's top, as the known error's measurements of such crystals are too, a shift tells as much of that top as of the atom's charge. Counted from the Fermi level, as most spectra are, the line would lie higher by up to that top's real distance from the conduction band. The top is r²SCAN's, whose error differs between kinds of state, so a small shift between two crystals with unlike tops may be the functional's.", "The f states of Gd are treated as ordinary bands, without spin–orbit coupling or a correction for their correlation. If they lie at the valence band's top, the energy, which is counted from there, is less sure than usual.", "The sites of O are numbered as the structure lists them, and a value without a site is the mean over its atoms.", "A positive shift is a higher binding energy than the reference's. The initial-state part is from the level's depth in the ground state, and the screening part is positive where the hole is screened less well than in the reference. Satellites, vibrations and surfaces are left out.", "The level's depth is from the crystal's own cell, and the screening part from two runs of the supercell with the same settings, with the hole and without. There the hole's atom is a species of its own, and the others may have softer PAW files.", "The reference was calculated at its measured structure.", "The remaining notes are on the crystal's structure and ground state.", "The gap in r²SCAN is typically 20 to 30% too narrow, by our tests.", "r²SCAN can choose the wrong magnetic order, or give one to a crystal that really has none."], "caution": "The crystal's structure or ground state is in some doubt; see the notes after the results.", "structure": {"cell": {"a": 16.542, "b": 11.184, "c": 5.421, "beta": 108.26}, "sites": [["Gd", "4e", 0, 0.1096, 0.25], ["Gd", "4e", 0, 0.6349, 0.25], ["Gd", "8f", 0.1689, 0.1166, 0.881], ["Mo", "8f", 0.1544, 0.3588, 0.4396], ["O", "8f", 0.073, 0.2367, 0.5862], ["O", "8f", 0.0808, 0.4668, 0.4848], ["O", "8f", 0.092, 0.0175, 0.0796], ["O", "8f", 0.1063, 0.2795, 0.1385], ["O", "8f", 0.2276, 0.2971, 0.736], ["O", "8f", 0.2337, 0.4469, 0.3619]], "relaxed_in": "r²SCAN", "starting_structure": "a calculated one from the Materials Project"}, "values": {"binding_energy_from_the_valence_band_top_eV": 528.42, "binding_energy_shift_eV": -1.58, "initial_state_part_eV": -2.8, "screening_part_eV": 1.23, "binding_energy_from_the_valence_band_top_by_site_eV": {"O1": 527.7, "O2": 529.13, "O3": 527.38, "O4": 528.91, "O5": 528.63, "O6": 528.8}, "binding_energy_shift_by_site_eV": {"O1": -2.3, "O2": -0.87, "O3": -2.62, "O4": -1.09, "O5": -1.37, "O6": -1.2}, "initial_state_part_by_site_eV": {"O1": -3.66, "O2": -2.05, "O3": -4.04, "O4": -2.22, "O5": -2.54, "O6": -2.3}, "screening_part_by_site_eV": {"O1": 1.36, "O2": 1.18, "O3": 1.42, "O4": 1.13, "O5": 1.17, "O6": 1.1}, "counted_from": "the valence band's top", "reference_counted_from": "the Fermi level"}, "ground_state": {"method": "r²SCAN", "program": "our DFT code", "energy_above_hull_meV_per_atom": 0, "magnetic_order": "antiferromagnetic", "kind_of_order_is_decided_in_this_method": false}, "notes_on_the_results": {"notes": ["The remaining notes are on the crystal's structure and ground state.", "The magnetic order is undecided, since the lowest states are too close to rank with confidence."]}, "run_times": {"this_property": ["Our DFT code, PBEsol+U DFPT permittivity and Born charges with their ground state (36 atoms, 45 k-points, further k-points of its own for the field's response, spin-polarised): 3.6 min on 16 vCPUs (AMD EPYC).", "pydefect, image-charge correction: 2 s on 4 vCPUs (AMD EPYC).", "Its runs, timed or not, include those on its reference."]}}